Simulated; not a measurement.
{"formula": "KReCl6", "space_group": "F-43m", "property": "plasma frequency and Fermi velocity", "method": {"name": "r²SCAN+rVV10", "program": "The DFT code and BoltzTraP2 26.3.1", "known_error": "In our tests on 28 metals, its plasma frequencies missed the measured ones by 13% in the median and were mostly too high, most of all in the magnets Fe and FeSn, at 1.7 and 2.6 times the measured."}, "notes": ["BoltzTraP2 interpolated the bands from 104 irreducible k-points. The sums over the Fermi surface are at 300 K, without spin–orbit coupling. The plasma frequency is Drude's, unscreened. All electrons are taken to have one mean free path λ, which isn't calculated. Correlations that make electrons heavier are left out.", "These are the figures of the magnetic order that is given, and can change much with that order.", "The remaining notes are on the crystal's structure and ground state.", "Without a U, r²SCAN+rVV10 can turn an insulating oxide or halide with moments into a metal.", "The magnetic orders were compared without spin–orbit coupling, which is strong on Re, and can change which is lowest.", "r²SCAN+rVV10 can give a metal moments that are too large, or that the real one lacks, and can choose the wrong order."], "caution": "The crystal's structure or ground state is in some doubt; see the notes after the results.", "values": {"plasma_frequency_eV": 1.51, "rms_fermi_velocity_1e5_m_per_s": 2.03, "resistivity_times_mean_free_path_1e-16_ohm_m2": 44.7, "spin_polarisation_of_current_percent": 100}, "structure": {"cell": {"a": 9.593}, "sites": [["K", "4a", 0, 0, 0], ["Re", "4c", 0.25, 0.25, 0.25], ["Cl", "24g", 0.0087, 0.25, 0.25]], "relaxed_in": "r²SCAN+rVV10", "starting_structure": "a calculated one, made by putting other elements into a structure from the Materials Project or the Crystallography Open Database and relaxing it with the learned potential PET-OMat"}, "ground_state": {"method": "r²SCAN+rVV10", "program": "dft", "energy_above_hull_meV_per_atom": 27, "magnetic_order": "ferromagnetic"}, "notes_on_the_results": {"notes": ["The mean plasma frequency is 1.51 eV for the majority spin and 0.00 eV for the minority spin, which add in squares. In these sums the two spins have 0.59 and 0.00 states per eV and atom. With one relaxation time, the current's spin polarisation is 100%, in favour of the majority spin.", "The remaining notes are on the crystal's structure and ground state.", "Another structure of this formula, one from OQMD in space group C2/c, lies 27 meV per atom below the crystal.", "The Re ions lie on a symmetry axis and, by a rough count from the net moment, may have their d level partly filled. Uniform strains that split it led to no clearly lower state, but no run started from a Jahn–Teller distortion that alternates from ion to ion. So r²SCAN+rVV10 could have missed a gap that needs such a distortion, or an order of the orbitals or charges."]}, "run_times": {"this_property": ["r²SCAN+rVV10 single point with band energies, 5 runs (8 atoms, 8×8×8 k-mesh, spin-polarised): from 11 s (bands at 20 k-points) to 39 s (bands at 320 k-points) on 16 vCPUs (Intel Xeon), summing to 1.9 min.", "BoltzTraP2, band interpolation and Boltzmann transport, 3 runs (8 atoms, 3 bands): from 2 s (45 irreducible k-points) to 3 s (104 irreducible k-points) on 4 vCPUs (Intel Xeon), summing to 8 s.", "Together these used 31 vCPU-minutes."]}}